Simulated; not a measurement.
{"formula": "FeB2", "space_group": "Pnma", "property": "infrared spectrum", "method": {"name": "r²SCAN, from the harmonic vibrations at Γ and the Born charges", "program": "dft", "known_error": "In our tests of r²SCAN on 200 measured infrared and Raman lines of 41 crystals, half of the frequencies were within 1.6% and nine in ten within 7%, soft ones worst, but no intensity was compared with a measurement."}, "notes": ["By symmetry, the optical modes are 5Ag + 4B1g + 5B2g + 4B3g, seen in Raman spectra alone; 4B1u + 3B2u + 4B3u, seen in infrared spectra alone; and 4Au, seen in neither.", "Only a few kinds of bond are examined in naming a mode's motion, so it may also stretch others.", "The lines are at their harmonic, transverse frequencies. Stability away from Γ wasn't calculated. Intensities are areas, averaged over directions and for a mole of the formula as it's written. A relative one has the largest as 100, and is null where symmetry forbids the line. Brackets give the direction of the field that is absorbed. Only the main shares of the kinetic energy are given.", "The remaining notes are on the crystal's structure and ground state.", "r²SCAN puts the magnetic metals Cr, Fe and Co too low in energy beside many of their compounds, so one that has been made can seem unstable, most of all where that element is among its competing phases.", "In an intermetallic compound, boride, carbide or silicide of a transition metal, the gap in r²SCAN can be too wide as well as too narrow."], "structure": {"cell": {"a": 4.788, "b": 4.775, "c": 3.714}, "sites": [["Fe", "4c", 0.0194, 0.25, 0.1248], ["B", "8d", 0.1615, 0.0687, 0.607]], "relaxed_in": "r²SCAN", "starting_structure": "a calculated one from the Materials Project"}, "values": {"infrared_active_lines": 11, "strongest_line_cm-1": 554, "its_intensity_km_per_mol": 1857, "total_intensity_km_per_mol": 6628, "highest_polar_longitudinal_frequency_cm-1": 947, "lines": [{"frequency_cm-1": 247, "symmetry": "Au", "relative_intensity": null, "raman_active": false, "kinetic_energy": "Fe 94%"}, {"frequency_cm-1": 258, "symmetry": "B3u (∥ a)", "relative_intensity": 2, "raman_active": false, "kinetic_energy": "Fe 69%, B 31%"}, {"frequency_cm-1": 270, "symmetry": "Ag", "relative_intensity": null, "raman_active": true, "kinetic_energy": "Fe 99%"}, {"frequency_cm-1": 316, "symmetry": "B2g", "relative_intensity": null, "raman_active": true, "kinetic_energy": "Fe 91%"}, {"frequency_cm-1": 317, "symmetry": "B2u (∥ b)", "relative_intensity": 17, "raman_active": false, "kinetic_energy": "B 91%"}, {"frequency_cm-1": 379, "symmetry": "Ag", "relative_intensity": null, "raman_active": true, "kinetic_energy": "Fe 99%"}, {"frequency_cm-1": 380, "symmetry": "B1g", "relative_intensity": null, "raman_active": true, "kinetic_energy": "Fe 69%, B 31%"}, {"frequency_cm-1": 397, "symmetry": "B1u (∥ c)", "relative_intensity": 12, "raman_active": false, "kinetic_energy": "Fe 61%, B 39%"}, {"frequency_cm-1": 402, "symmetry": "Au", "relative_intensity": null, "raman_active": false, "kinetic_energy": "B 100%"}, {"frequency_cm-1": 414, "symmetry": "B3g", "relative_intensity": null, "raman_active": true, "kinetic_energy": "Fe 83%, B 17%"}, {"frequency_cm-1": 419, "symmetry": "B2g", "relative_intensity": null, "raman_active": true, "kinetic_energy": "Fe 96%"}, {"frequency_cm-1": 434, "symmetry": "B3g", "relative_intensity": null, "raman_active": true, "kinetic_energy": "B 85%, Fe 15%"}, {"frequency_cm-1": 436, "symmetry": "B3u (∥ a)", "relative_intensity": 39, "raman_active": false, "kinetic_energy": "B 63%, Fe 37%"}, {"frequency_cm-1": 450, "symmetry": "B1u (∥ c)", "relative_intensity": 19, "raman_active": false, "kinetic_energy": "B 52%, Fe 48%"}, {"frequency_cm-1": 455, "symmetry": "B2u (∥ b)", "relative_intensity": 20, "raman_active": false, "kinetic_energy": "B 96%"}, {"frequency_cm-1": 458, "symmetry": "Au", "relative_intensity": null, "raman_active": false, "kinetic_energy": "B 98%"}, {"frequency_cm-1": 490, "symmetry": "B1g", "relative_intensity": null, "raman_active": true, "kinetic_energy": "B 71%, Fe 29%"}, {"frequency_cm-1": 496, "symmetry": "Ag", "relative_intensity": null, "raman_active": true, "kinetic_energy": "B 99%"}, {"frequency_cm-1": 537, "symmetry": "B2g", "relative_intensity": null, "raman_active": true, "kinetic_energy": "B 88%"}, {"frequency_cm-1": 543, "symmetry": "B3u (∥ a)", "relative_intensity": 70, "raman_active": false, "kinetic_energy": "B 79%, Fe 21%"}, {"frequency_cm-1": 554, "symmetry": "B1u (∥ c)", "relative_intensity": 100, "raman_active": false, "kinetic_energy": "B 83%, Fe 17%"}, {"frequency_cm-1": 556, "symmetry": "B3g", "relative_intensity": null, "raman_active": true, "kinetic_energy": "B 100%"}, {"frequency_cm-1": 563, "symmetry": "B1g", "relative_intensity": null, "raman_active": true, "kinetic_energy": "B 100%", "motion": "stretches B–B"}, {"frequency_cm-1": 579, "symmetry": "Ag", "relative_intensity": null, "raman_active": true, "kinetic_energy": "B 98%", "motion": "stretches B–B"}, {"frequency_cm-1": 624, "symmetry": "B2u (∥ b)", "relative_intensity": 61, "raman_active": false, "kinetic_energy": "B 85%"}, {"frequency_cm-1": 640, "symmetry": "Au", "relative_intensity": null, "raman_active": false, "kinetic_energy": "B 97%"}, {"frequency_cm-1": 697, "symmetry": "B1g", "relative_intensity": null, "raman_active": true, "kinetic_energy": "B 98%"}, {"frequency_cm-1": 706, "symmetry": "B3g", "relative_intensity": null, "raman_active": true, "kinetic_energy": "B 98%", "motion": "stretches B–B"}, {"frequency_cm-1": 710, "symmetry": "B2g", "relative_intensity": null, "raman_active": true, "kinetic_energy": "B 100%", "motion": "stretches B–B"}, {"frequency_cm-1": 852, "symmetry": "B1u (∥ c)", "relative_intensity": 16, "raman_active": false, "kinetic_energy": "B 98%", "motion": "stretches B–B"}, {"frequency_cm-1": 883, "symmetry": "Ag", "relative_intensity": null, "raman_active": true, "kinetic_energy": "B 100%", "motion": "stretches B–B"}, {"frequency_cm-1": 910, "symmetry": "B2g", "relative_intensity": null, "raman_active": true, "kinetic_energy": "B 99%", "motion": "stretches B–B"}, {"frequency_cm-1": 947, "symmetry": "B3u (∥ a)", "relative_intensity": 0, "raman_active": false, "kinetic_energy": "B 99%", "motion": "stretches B–B"}]}, "ground_state": {"method": "r²SCAN", "program": "dft", "energy_above_hull_meV_per_atom": 40, "magnetic_order": "none"}, "notes_on_the_results": {"notes": ["The Born charges, as means over directions and each element's atoms, are −5.84 for Fe and 2.92 for B. A line's dipole needn't follow from the mean Born charges, since their principal values run from 2.17 to 3.54 for B."]}, "run_times": {"this_property": ["r²SCAN DFPT Γ-point phonons, permittivity and Born charges with their ground state (12 atoms, 432 k-points, further k-points of its own for the field's response): 48 s on 16 vCPUs (AMD EPYC)."]}}